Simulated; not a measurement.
{"formula": "Sc7Te", "space_group": "Cmcm", "property": "surface energy and work function", "of": {"face": "(0 1 0)", "termination": "2 Sc, with Sc at 0.95 Å beneath it as cut"}, "method": {"name": "r²SCAN on a slab", "program": "dft", "known_error": "In our r²SCAN tests on four faces of Fe and Ni, work functions were 0.25 to 1.0 eV too low, and Fe's mean surface energy matched measurement; other magnets' are untested."}, "notes": ["The slab was started in the crystal's magnetic order, and no other was tried at the face.", "The surface stress is rough: in our test on one face of a metal, it went from 0.8 to 1.9 N/m with the mesh and the thickness.", "The cut isn't flat, but goes round some atoms.", "The cut breaks 26.7 Sc–Sc (3.24 to 3.36 Å) and 11.8 Sc–Te (3.04 to 3.05 Å) bonds per nm², for the two new faces together.", "The slab is bare and stoichiometric. A learned potential (PET-OMat) chose its cut and starting positions, from which r²SCAN relaxed it. A reconstruction may have been missed, and no other thickness was tried.", "The values leave out spin–orbit coupling."], "caution": "The crystal's structure or ground state is in some doubt; see the notes after the results.", "structure": {"cell": {"a": 3.613, "b": 11.558, "c": 18.695}, "sites": [["Sc", "4c", 0, 0.0636, 0.25], ["Sc", "8f", 0, 0.1436, 0.0137], ["Sc", "8f", 0, 0.2539, 0.6447], ["Sc", "8f", 0, 0.4812, 0.1076], ["Te", "4c", 0, 0.3526, 0.25]], "relaxed_in": "r²SCAN", "starting_structure": "a guess, made by putting other elements into another crystal's structure, and relaxing or resizing it with learned potentials", "slab": {"atoms": 32, "thickness_A": 11.6, "surface_cell": {"a": 3.61, "b": 18.7, "gamma": 90.0}}}, "values": {"surface_energy_J_per_m2": 1.17, "work_function_eV": 3.31, "tensile_surface_stress_averaged_over_directions_N_per_m": 0.6, "outer_atoms_move_out_from_slab_middle_A": {"Sc": -0.04}}, "ground_state": {"method": "r²SCAN", "program": "dft", "energy_above_hull_meV_per_atom": 22, "magnetic_order": "antiferromagnetic", "kind_of_order_is_decided_in_this_method": false}, "notes_on_the_results": {"notes": ["Another cut of this face gives 1.23 J/m².", "The remaining notes are on the crystal's structure and ground state.", "The magnetic order is undecided, since the lowest states are too close to rank with confidence. DFT often gives a metal weak moments that the real one lacks, so this one's may not be real."]}, "run_times": {"this_property": ["The learned potential PET-OMat, first guess at the structure, which DFT may not use (32 atoms): 10 s on 4 vCPUs (AMD EPYC).", "The learned potential PET-OMat, screening and relaxations of candidate slabs, 4 runs: from 8 s (at most 120 atoms) to 3.1 min (at most 96 atoms, 7 faces) on 16 vCPUs, summing to 5.3 min.", "r²SCAN relaxation in a fixed cell, 5 runs (spin-polarised, cell with vacuum): from 2.8 min (32 atoms, 20 k-points, 5 steps) to 8.8 min (64 atoms, 10 k-points, 13 steps) on 16 vCPUs (AMD EPYC), summing to 25 min.", "r²SCAN single point, 8 runs (spin-polarised): from 2.5 min (32 atoms, 45 k-points, cell with vacuum) to 12 min (64 atoms, 30 k-points, cell with vacuum) on 16 vCPUs (AMD EPYC), summing to 40 min.", "Together these used 19 vCPU-hours.", "These runs were for 5 cuts of its faces together."]}}